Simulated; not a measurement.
{"formula": "Am6ZrO12", "space_group": "R-3", "property": "electric field gradients and quadrupole couplings", "method": {"name": "r²SCAN", "program": "dft", "known_error": "In our tests on 74 crystals, none a known magnet or with a U, 83 quadrupole couplings lay typically 10% from the measured ones, but small ones can be far off, and in four salts with nearly degenerate d orbitals Fe's Mössbauer splittings were mostly 1.6 to 3 times too large."}, "notes": ["The gradients are for atoms at rest. Vzz is the tensor's principal value of largest size. A coupling is the size of eQVzz/h, for the isotope's tabulated quadrupole moment Q (Stone, IAEA, INDC(NDS)-0833, 2021). A site's number counts its element's sites in the structure's order.", "Spin–orbit coupling is left out, which can move the gradients at and beside Am. In our tests it moved some heavy elements' by next to nothing, and Bi's in Bi₂Se₃ by over half.", "The gradients are those of the magnetic state, whose order, uneven filling of the orbitals or slight distortion can give a site a gradient or an asymmetry that the structure's symmetry forbids. Where it makes a site's atoms differ, the largest is given. An NQR line leaves out the hyperfine field of that order, which would split it.", "The remaining notes are on the crystal's structure and ground state.", "Nearly all the compounds of Am from which the hull is built are copies of like elements' compounds, so a missing competing phase is likelier than usual.", "A partly filled 5f shell has several states in r²SCAN, and a calculation can end in one that is up to 0.1 eV per atom above the lowest, with another gap and another ranking of the magnetic orders. In our tests against measurement, r²SCAN bound trivalent americium too weakly, by about 0.8 eV for each Am atom, and tetravalent by 0.4. So it can make americium divalent where it really isn't.", "r²SCAN can give a metal moments that are too large, or that the real one lacks, and can choose the wrong order."], "caution": "Some of these results are doubtful; see the notes after them.", "structure": {"cell": {"a": 10.035, "c": 9.548}, "sites": [["Am", "18f", 0.0489, 0.2572, 0.6555], ["Zr", "3a", 0, 0, 0], ["O", "18f", 0.0336, 0.2246, 0.401], ["O", "18f", 0.0403, 0.2007, 0.8917]], "relaxed_in": "r²SCAN", "starting_structure": "a guess, made by putting other elements into another crystal's structure, with its cell estimated from like compounds, by learned potentials and a fit to DFT's volumes"}, "values": {"sites": {"Am": {"Vzz_1e21_V_per_m2": null}, "Zr": {"Vzz_1e21_V_per_m2": 12.1, "asymmetry": 0.0, "isotope": "91Zr", "quadrupole_coupling_size_MHz": 51.5, "highest_NQR_line_MHz": 15.5}, "O1": {"Vzz_1e21_V_per_m2": 0.67, "asymmetry": 0.85, "Vzz_axis": "at 81° to its shortest bond (to Am)", "isotope": "17O", "quadrupole_coupling_size_MHz": 0.417, "highest_NQR_line_MHz": 0.113}, "O2": {"Vzz_1e21_V_per_m2": -1.52, "asymmetry": 0.95, "Vzz_axis": "at 30° to its shortest bond (to Zr)", "isotope": "17O", "quadrupole_coupling_size_MHz": 0.943, "highest_NQR_line_MHz": 0.251}}}, "ground_state": {"method": "r²SCAN", "program": "dft", "energy_above_hull_meV_per_atom": 0, "magnetic_order": "ferromagnetic"}, "notes_on_the_results": {"notes": ["In 10²¹ V/m², Vzz comes out as −22.4 (asymmetry 0.97) at Am. That isn't given as a value, since the f shell may be partly filled, and this calculation can't be relied on for which of its orbitals are filled.", "By Löwdin's projections, O1's p orbital along the axis of Vzz holds 1.60 electrons, and the two across it 1.61 each on average; O2's p orbital along the axis of Vzz holds 1.64 electrons, and the two across it 1.64 each on average. These counts move charge from anions to cations, so they compare only between sites with like neighbours, and to about 0.03 electron. In our tests an imbalance of under 0.2 electron followed the gradient poorly.", "At Zr, a coarser mesh of k-points may change the gradient by up to a quarter, or by 0.04 × 10²¹ V/m² where it is small.", "Where the asymmetry is near 1, Vzz's sign and axis say little.", "The remaining notes are on the crystal's structure and ground state.", "The ground state's moments on americium are the spins alone, without the orbital moments that spin–orbit coupling brings. The real moments on americium, and their order, may be quite different, or they may vanish.", "r²SCAN puts the filled 5f levels of americium too high and the empty ones too low, which can close a gap, and then makes its magnetic order unreliable. Such salts are usually insulators, so the real crystal may well have a gap."]}, "run_times": {"this_property": ["r²SCAN single point with electric field gradients, 2 runs (19 atoms, spin-polarised): 57 s (800 k-points) and 98 s (325 k-points) on 16 vCPUs.", "r²SCAN single point (19 atoms, 324 k-points, spin-polarised): 38 s on 16 vCPUs (AMD EPYC).", "Together these used 51 vCPU-minutes."]}}